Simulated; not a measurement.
{"formula": "CsErZnSe3", "space_group": "Cmcm", "property": "self-trapping of a carrier as a small polaron", "of": {"carrier": "electron"}, "method": {"name": "r²SCAN+rVV10 supercell at one k-point, searched from several distortions in PBEsol, with the carrier's self-interaction avoided by taking its energy from an orbital of the distorted, neutral cell and its forces from a run with a twentieth of it", "program": "VASP 6.6.1, with our DFT code for the permittivities", "known_error": "In 34 cases in oxides and halides, of which only three were free holes, it agreed with measurement on whether a carrier traps itself."}, "notes": ["A starting distortion around a single atom was calculated for Er, and for no other element. The 4f shell of Er is frozen, so the electron can't go into it here. If it does in the real crystal, it is trapped more deeply.", "Only a few of the crystal's bonds and sites were distorted, so a trap elsewhere isn't ruled out.", "The remaining notes are on the crystal's structure and ground state.", "Er is calculated as trivalent, with its 4f electrons held in the core, so their moment and levels are left out. Its PAW file is pslibrary's, regenerated with an added f projector that was set by agreement with VASP.", "The gap in r²SCAN+rVV10 is usually too narrow, but the 4f levels that are left out, above all Pr's and Tb's, can really lie inside a wide gap, and make the real one narrower still."], "values": {"trapping_energy_eV": 0.0}, "structure": {"cell": {"a": 4.092, "b": 15.799, "c": 10.8}, "sites": [["Cs", "4c", 0, 0.2587, 0.25], ["Er", "4a", 0, 0, 0], ["Zn", "4c", 0, 0.5407, 0.25], ["Se", "4c", 0, 0.946, 0.25], ["Se", "8f", 0, 0.3817, 0.5564]], "relaxed_in": "r²SCAN+rVV10", "starting_structure": "a measured one from the Crystallography Open Database"}, "ground_state": {"method": "r²SCAN+rVV10", "program": "our DFT code", "energy_above_hull_meV_per_atom": 0, "magnetic_order_without_4f_moments": "none"}, "notes_on_the_results": {"notes": ["The supercell has 48 atoms, and its images lie 10.0 Å apart. In that cell, at one mean-value k-point, away from Γ, VASP relaxed two starting distortions with PBEsol, in which none bound the electron, and then the likeliest of them with r²SCAN+rVV10. In r²SCAN+rVV10, at that k-point, the undistorted cell's lowest empty orbital is 74% on Er, 14% on Se and 9% on Zn, counting only what lies within spheres about the atoms, which would miss much of it if it is s-like.", "No self-trapped electron was found. From the likeliest starting structure it spread too far to count as localised in both functionals, even when the forces that it exerts on the atoms were artificially increased. So the trapping energy is given as 0. A large polaron, wider than the cell, isn't ruled out."]}, "run_times": {"this_property": ["Our DFT code, r²SCAN single point, 2 runs (12 atoms): 16 s (48 k-points) and 25 s (120 k-points) on 4 vCPUs (Intel Xeon).", "Our DFT code, r²SCAN single point with band energies (12 atoms, 48 k-points, bands at 49 k-points): 9 s on 16 vCPUs (AMD EPYC).", "Our DFT code, r²SCAN single point with band energies (12 atoms, 48 k-points, bands at 8 k-points): 17 s on 4 vCPUs (Intel Xeon).", "Our DFT code, r²SCAN DFPT Γ-point phonons, permittivity and Born charges with their ground state (12 atoms, 81 k-points, 768-point k-mesh for the field's response in a reduced basis): 32 min on 16 vCPUs (Intel Xeon).", "pydefect, finite-size charge corrections: 2 s on 4 vCPUs (AMD EPYC)."]}}